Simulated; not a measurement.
{"formula": "CaCN2", "space_group": "R-3m", "property": "point defect", "of": {"defect": "Y on Ca's site"}, "method": {"name": "HSE06 supercell at one k-point, with the atoms held where r²SCAN left them after a search in PBEsol, and corrected for its size", "program": "VASP 6.6.1, with our DFT code for the band gap and the permittivities, and pydefect 0.10.1 for the correction", "known_error": "Twenty donors' levels were 0.13 eV from measured ones on average, but the eight deeper than 0.1 eV were 0.3 off and the worst 1.2."}, "notes": ["Charges from +1 to −1 were calculated, in a supercell of 64 atoms whose images lie 9.8 Å apart. There, at one mean-value k-point, away from Γ, VASP relaxed nine defect structures with PBEsol, and then, with r²SCAN, the best at each charge that the defect held. A relaxation stops, often at its first step in the second functional, once it is predicted to gain under 4 meV more in the first or 8 meV in the second, and that gain is counted. One that runs out of steps may have up to 50 meV left. The size correction (after Kumagai and Oba) uses a static permittivity of 6.1 to 10.3 by axis.", "This Y has its usual valence at a charge of +1, so at −1 the last electrons may be trapped on the host's atoms beside it. Only the nearest neighbours are listed, so longer bonds may be left out.", "The remaining notes are on the crystal's structure and ground state.", "The gap in r²SCAN is typically 20 to 30% too narrow, by our tests."], "caution": "Some of these results are doubtful; see the notes after them.", "values": {"host_band_gap_eV": 4.82, "stable_charges": null, "transition_levels": [{"charges": "+1/-1", "above_valence_band_eV": null, "below_conduction_band_eV": null}]}, "structure": {"cell": {"a": 3.683, "c": 14.795}, "sites": [["Ca", "3a", 0, 0, 0], ["C", "3b", 0, 0, 0.5], ["N", "6c", 0, 0, 0.417]], "relaxed_in": "r²SCAN", "starting_structure": "a measured one from the Crystallography Open Database"}, "ground_state": {"method": "r²SCAN", "program": "our DFT code", "energy_above_hull_meV_per_atom": 0, "magnetic_order": "none"}, "notes_on_the_results": {"notes": ["VASP then ran HSE06 on two of the defect's structures and on the perfect cell, with the atoms held. Those are the states that were stable in r²SCAN or might become so, and the hybrid hasn't tested any other charge. The valence-band top is the perfect cell's highest level, moved by r²SCAN's step from its k-point to the true top, and the gap of 4.8 eV is HSE06's by our DFT code.", "As the Fermi level rises through the gap, the defect's charge seems to go from +1 to −1. (+1/−1) isn't settled: at a charge of 0, the search for a trapped electron found only one that has at most a quarter of its orbital on any one atom, and whose depth this method can't give. Such a carrier can still be a small polaron that one atom shares with its neighbours. By r²SCAN or r²SCAN+rVV10, with the self-interaction taken out, most that we examined had over two thirds of their orbital on seven atoms. Whatever that state's energy, the charges +1 and −1 cross 4.13 eV above the valence-band top and 0.68 eV below the conduction-band bottom, so the donor level is at least that deep. The charge of −1 may not be stable at all, since the state at a charge of 0 may lie lower.", "Counting from the valence-band top, the study from r²SCAN's energies, in the same gap, has (+1/−1) unsettled at 4.00 eV.", "At a charge of +1, it has 6 N at 2.36 Å, where Ca had 6 N at 2.46 Å. At a charge of −1, it has 6 N at 2.28 to 2.68 Å and 1 C at 2.43 Å, where Ca had 6 N at 2.46 Å, and lies 0.4 Å off the site.", "HSE06 often makes so wide a gap too narrow, by a few tenths of an eV or, in the widest, by over 2 eV, so levels may lie further from one edge or both than is given, and one just inside the true gap may be missed."]}, "run_times": {"this_property": ["Our DFT code, r²SCAN single point (4 atoms, 196 k-points): 3 s on 4 vCPUs (AMD EPYC).", "Our DFT code, HSE06 single point with band energies (4 atoms, 108 k-points, bands at 3 k-points): 8 s on 16 vCPUs (AMD EPYC).", "Our DFT code, r²SCAN single point with band energies (4 atoms, 320 k-points, bands at 4 k-points): 5 s on 4 vCPUs (AMD EPYC).", "Our DFT code, r²SCAN DFPT Γ-point phonons, permittivity and Born charges with their ground state (4 atoms, 196 k-points, further k-points of its own for the field's response): 13 s on 4 vCPUs (AMD EPYC).", "pydefect, finite-size charge corrections, 15 runs: 2 to 5 s each on 4 vCPUs, summing to 45 s.", "Its runs, timed or not, include those on the perfect crystal, and the semilocal search for the defect's structures."]}}